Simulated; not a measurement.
{"material": "Im-3m Fe(100) on Pm-3m NdHg(100)", "family": "joints between two conductors", "design": {"substrate": "NdHg", "film": "Fe", "fit": 1}, "method": "One abrupt interface between two stoichiometric slabs in vacuum, at 0 K, with the film strained to the substrate. Indices are on the axes of each space group's standard setting. Each crystal was relaxed beforehand in r²SCAN+rVV10 in VASP. The learned potential PET-MAD ranked its faces and endings, and with D3 chose the arrangement, and but for magnetic metals and some other magnets set the film's thinning and inner displacements and each slab's far face, which DFT holds as they are. r²SCAN+rVV10 in our DFT code (PAW, 480 eV, dipole correction) relaxed up to 6 Å on each side of the interface, and the same atoms of each slab alone, for up to three pairs of endings. The values are those of the pair with the highest work of separation less the cost of its two cuts, which is the potential's less what the bare slabs gain in DFT.", "check_against_measurements": {"summary": "The works were compared with published values for 30 pairs. The 6 pairs of solid elements, whose values rest on estimated surface energies, were 0.27 J/m² off (root mean square), but the 24 of a metal on a carbide, nitride or boride, mostly measured as liquid drops and then raised by 28% (the median by which the solid metals' calculated surface energies exceed their liquids' measured surface tensions), were 1.3 J/m² too high on average, and their differences hardly beat predicting none (1.15 against 1.26 J/m²). The work functions of 41 faces, nearly all of elements, were 0.31 eV off, and 0.11 eV too low on average. Works between other compounds, and the distance, are unchecked. About a fifth of the library was added after this comparison: most of its magnets, ordered alloys and semimetals, every crystal of over 24 atoms, and those with Pr, Nd or a noble gas.", "properties": {"work of separation": {"bar": "missed, with an error in a change of 1.18 J/m², against a bar of 0.45 and 1.44 for predicting no change", "least_change_taken_as_resolved": "1.45 J/m²"}, "contact potential": {"bar": "missed, with an error in a change of 0.41 eV, against a bar of 0.30 and 0.82 for predicting no change", "least_change_taken_as_resolved": "0.45 eV"}}}, "warnings": ["The 4f electrons of Nd are held in the core, as for a trivalent atom, by pslibrary's PAW files with an added f projector that was set by agreement with VASP.", "Nothing tests how far the two crystals would react in time, or whether this interface could be grown. Other faces, endings or oxygen contents can give very different values."], "substrate": {"formula": "NdHg", "space_group": "Pm-3m", "lattice_lengths_A": [3.8, 3.8, 3.8], "face": "(100)", "cells_in_the_ending": 1, "outer_planes_before_relaxing": "Nd, Hg at 1.9 Å", "on_the_relaxed_bare_face": "each element's outermost atom lies at a depth of 0.0 Å for Nd and 1.6 Å for Hg", "bare_work_function_eV": 3.2}, "film": {"formula": "Fe", "space_group": "Im-3m", "lattice_lengths_A": [2.855, 2.855, 2.855], "face": "(100)", "cells_in_the_ending": 1, "outer_planes_before_relaxing": "Fe, Fe at 1.4 Å, Fe at 2.9 Å", "note": "The lattice lengths are the unstrained crystal's, and the bare levels the strained film's.", "bare_work_function_eV": 3.84}, "fit": "9 cells of Fe(100) on 5 of NdHg(100), with [010] along [012], in 72.2 Å² and 121 atoms; the film is strained by −0.8% and −0.8% in the plane and +0.9% along its normal", "values": {"work_of_separation_J_per_m2": 2.47, "shortest_distance_across_A": 2.64, "contact_potential_eV": 0.64}, "standard_errors": {}, "definitions": {"work_of_separation_J_per_m2": "The energy to part the interface into two relaxed slabs, with the film still strained.", "shortest_distance_across_A": "The shortest distance between an atom of the substrate and one of the film.", "contact_potential_eV": "The film's work function less the substrate's, on the bare faces that join."}, "search": ["the learned potential PET-MAD, with D3's dispersion, relaxed 32 placings of 2 pairs of endings, and has a work of separation of 3.10 J/m² for this one", "NdHg ends, before relaxing and in one cell of its face, in Nd, Hg at 1.9 Å", "the potential has no spin, and was given La in place of Nd and Cr in place of Fe", "in the search, ferromagnetic Fe kept its bulk's structure throughout"], "other_endings": ["1 more pair of endings gave no result in DFT"], "bonding": "shortest distance across 2.64 Å (Fe–Nd, the film's atom first); contacts within 1.17 times their covalent radii and 0.7 Å of both atoms' shortest: Fe–Nd 19.4 per nm² at 2.64–3.35 Å", "structure": {"cell_A": [[3.8, 7.6, 0.0], [-7.6, 3.8, 0.0], [0.0, 0.0, 40.96]], "symbols": "Hg Nd Hg Nd Hg Nd Hg Nd Hg Nd Hg Nd Hg Nd Hg Nd Hg Nd Hg Nd Hg Nd Hg Nd Hg Nd Hg Nd Hg Nd Hg Nd Hg Nd Hg Nd Hg Nd Hg Nd Fe Fe Fe Fe Fe Fe Fe Fe Fe Fe Fe Fe Fe Fe Fe Fe Fe Fe Fe Fe Fe Fe Fe Fe Fe Fe Fe Fe Fe Fe Fe Fe Fe Fe Fe Fe Fe Fe Fe Fe Fe Fe Fe Fe Fe Fe Fe Fe Fe Fe Fe Fe Fe Fe Fe Fe Fe Fe Fe Fe Fe Fe Fe Fe Fe Fe Fe Fe Fe Fe Fe Fe Fe Fe Fe Fe Fe Fe Fe Fe Fe", "substrate_atoms": 40, "positions_from_the_learned_potential_A": [[-1.89, 5.69, 6.75], [-3.79, 3.79, 8.59], [-1.89, 5.7, 10.58], [-3.8, 3.8, 12.6], [-1.9, 5.7, 14.5], [-3.82, 3.79, 16.55], [-1.89, 5.76, 18.45], [-3.82, 3.79, 20.46], [-1.89, 9.49, 6.75], [-3.79, 7.59, 8.59], [-1.89, 9.5, 10.58], [-3.8, 7.6, 12.6], [-1.9, 9.5, 14.5], [-3.85, 7.61, 16.55], [-1.95, 9.43, 18.46], [-3.87, 7.44, 20.63], [-5.69, 5.69, 6.75], [-3.79, 11.39, 8.59], [-5.69, 5.7, 10.58], [0.0, 0.0, 12.6], [-5.7, 5.7, 14.5], [-3.81, 11.36, 16.55], [-5.78, 5.73, 18.45], [-7.47, 3.75, 20.63], [1.91, 5.69, 6.75], [0.01, 3.79, 8.59], [1.91, 5.7, 10.58], [0.0, 3.8, 12.6], [1.9, 5.7, 14.5], [-0.0, 3.84, 16.55], [1.9, 5.7, 18.67], [-0.17, 3.9, 20.61], [-1.89, 1.89, 6.75], [0.01, 7.59, 8.59], [-1.89, 1.9, 10.58], [0.0, 7.6, 12.6], [-1.9, 1.9, 14.5], [0.03, 7.59, 16.55], [-1.84, 1.86, 18.45], [0.08, 7.73, 20.62], [-3.23, 8.29, 34.21], [-1.33, 8.93, 32.77], [-3.23, 8.29, 31.33], [-1.33, 8.93, 29.9], [-3.23, 8.29, 28.46], [-1.33, 8.93, 27.02], [-3.23, 8.29, 25.58], [-1.33, 8.93, 24.14], [-3.23, 8.29, 22.7], [-5.76, 3.23, 34.21], [-3.86, 3.86, 32.77], [-5.76, 3.23, 31.33], [-3.86, 3.86, 29.9], [-5.76, 3.23, 28.46], [-3.86, 3.86, 27.02], [-5.76, 3.23, 25.58], [-3.86, 3.86, 24.14], [-5.76, 3.23, 22.7], [-4.5, 5.76, 34.21], [-2.6, 6.39, 32.77], [-4.5, 5.76, 31.33], [-2.6, 6.39, 29.9], [-4.5, 5.76, 28.46], [-2.6, 6.39, 27.02], [-4.5, 5.76, 25.58], [-2.6, 6.39, 24.14], [-4.5, 5.76, 22.7], [-0.7, 7.03, 34.21], [1.21, 7.66, 32.77], [-0.7, 7.03, 31.33], [1.21, 7.66, 29.9], [-0.7, 7.03, 28.46], [1.21, 7.66, 27.02], [-0.7, 7.03, 25.58], [1.21, 7.66, 24.14], [-0.7, 7.03, 22.7], [-3.23, 1.96, 34.21], [-1.33, 2.59, 32.77], [-3.23, 1.96, 31.33], [-1.33, 2.59, 29.9], [-3.23, 1.96, 28.46], [-1.33, 2.59, 27.02], [-3.23, 1.96, 25.58], [-1.33, 2.59, 24.14], [-3.23, 1.96, 22.7], [-1.96, 4.49, 34.21], [-0.06, 5.13, 32.77], [-1.96, 4.49, 31.33], [-0.06, 5.13, 29.9], [-1.96, 4.49, 28.46], [-0.06, 5.13, 27.02], [-1.96, 4.49, 25.58], [-0.06, 5.13, 24.14], [-1.96, 4.49, 22.7], [1.84, 5.76, 34.21], [-3.86, 10.19, 32.77], [1.84, 5.76, 31.33], [-3.86, 10.19, 29.9], [1.84, 5.76, 28.46], [-3.86, 10.19, 27.02], [1.84, 5.76, 25.58], [-3.86, 10.19, 24.14], [1.84, 5.76, 22.7], [-0.7, 0.69, 34.21], [-6.4, 5.13, 32.77], [-0.7, 0.69, 31.33], [-6.4, 5.13, 29.9], [-0.7, 0.69, 28.46], [-6.4, 5.13, 27.02], [-0.7, 0.69, 25.58], [-6.4, 5.13, 24.14], [-0.7, 0.69, 22.7], [0.57, 3.23, 34.21], [-5.13, 7.66, 32.77], [0.57, 3.23, 31.33], [-5.13, 7.66, 29.9], [0.57, 3.23, 28.46], [-5.13, 7.66, 27.02], [0.57, 3.23, 25.58], [-5.13, 7.66, 24.14], [0.57, 3.23, 22.7]], "relaxed_positions_A": [[-1.89, 5.69, 6.75], [-3.79, 3.79, 8.59], [-1.89, 5.7, 10.58], [-3.8, 3.8, 12.6], [-1.9, 5.7, 14.5], [-3.81, 3.8, 16.36], [-1.82, 5.85, 18.15], [-3.83, 3.78, 19.86], [-1.89, 9.49, 6.75], [-3.79, 7.59, 8.59], [-1.89, 9.5, 10.58], [-3.8, 7.6, 12.6], [-1.9, 9.5, 14.5], [-3.86, 7.57, 16.34], [-2.0, 9.33, 18.16], [-3.9, 7.38, 20.19], [-5.69, 5.69, 6.75], [-3.79, 11.39, 8.59], [-5.69, 5.7, 10.58], [0.0, 0.0, 12.6], [-5.7, 5.7, 14.5], [-3.77, 11.35, 16.35], [-5.86, 5.81, 18.17], [-7.41, 3.7, 20.18], [1.91, 5.69, 6.75], [0.01, 3.79, 8.59], [1.91, 5.7, 10.58], [0.0, 3.8, 12.6], [1.9, 5.7, 14.5], [-0.03, 3.86, 16.34], [1.92, 5.68, 18.37], [-0.21, 3.94, 20.18], [-1.89, 1.89, 6.75], [0.01, 7.59, 8.59], [-1.89, 1.9, 10.58], [0.0, 7.6, 12.6], [-1.9, 1.9, 14.5], [0.06, 7.63, 16.35], [-1.74, 1.82, 18.16], [0.14, 7.78, 20.18], [-3.24, 8.26, 33.86], [-1.34, 8.89, 32.42], [-3.24, 8.26, 30.98], [-1.34, 8.89, 29.54], [-3.24, 8.26, 28.1], [-1.32, 8.87, 26.66], [-3.23, 8.3, 25.21], [-1.21, 8.84, 23.81], [-3.02, 8.5, 22.41], [-5.77, 3.19, 33.86], [-3.87, 3.82, 32.42], [-5.77, 3.19, 30.98], [-3.87, 3.82, 29.54], [-5.77, 3.19, 28.1], [-3.87, 3.82, 26.67], [-5.78, 3.15, 25.25], [-3.87, 3.82, 23.89], [-5.54, 3.06, 22.33], [-4.5, 5.72, 33.86], [-2.6, 6.36, 32.42], [-4.5, 5.72, 30.98], [-2.6, 6.36, 29.54], [-4.5, 5.72, 28.1], [-2.62, 6.37, 26.66], [-4.54, 5.73, 25.24], [-2.73, 6.4, 23.78], [-4.64, 5.49, 22.31], [-0.7, 6.99, 33.86], [1.2, 7.62, 32.42], [-0.7, 6.99, 30.98], [1.2, 7.62, 29.54], [-0.7, 6.99, 28.1], [1.19, 7.6, 26.65], [-0.71, 6.94, 25.2], [1.12, 7.59, 23.67], [-0.95, 6.78, 22.4], [-3.24, 1.92, 33.86], [-1.34, 2.56, 32.42], [-3.24, 1.92, 30.98], [-1.34, 2.56, 29.54], [-3.24, 1.92, 28.1], [-1.32, 2.57, 26.66], [-3.2, 1.91, 25.25], [-1.3, 2.68, 23.8], [-3.12, 2.14, 22.32], [-1.97, 4.46, 33.86], [-0.07, 5.09, 32.42], [-1.97, 4.46, 30.98], [-0.07, 5.09, 29.54], [-1.97, 4.46, 28.1], [-0.05, 5.08, 26.65], [-1.96, 4.5, 25.24], [-0.03, 5.02, 23.66], [-2.19, 4.57, 22.31], [1.83, 5.72, 33.86], [-3.87, 10.16, 32.42], [1.83, 5.72, 30.98], [-3.87, 10.16, 29.54], [1.83, 5.72, 28.1], [-3.89, 10.16, 26.65], [1.83, 5.72, 25.15], [-3.89, 10.23, 23.7], [1.93, 5.74, 22.15], [-0.7, 0.66, 33.86], [-6.4, 5.09, 32.42], [-0.7, 0.66, 30.98], [-6.4, 5.09, 29.54], [-0.7, 0.66, 28.1], [-6.42, 5.08, 26.66], [-0.75, 0.66, 25.2], [-6.46, 4.97, 23.79], [-0.95, 0.89, 22.38], [0.56, 3.19, 33.86], [-5.14, 7.62, 32.42], [0.56, 3.19, 30.98], [-5.14, 7.62, 29.54], [0.56, 3.19, 28.1], [-5.13, 7.64, 26.65], [0.61, 3.19, 25.2], [-5.06, 7.64, 23.69], [0.79, 2.96, 22.42]], "largest_force_eV_per_A": 0.079}, "run_times": ["structure search with the learned potential PET-MAD and D3 (121 atoms): 150 s on 16 vCPUs (Intel Xeon).", "r²SCAN+rVV10 relaxation of a slab in our DFT code, 2 runs (81 to 121 atoms): 134 to 3,170 s each on 16 vCPUs (AMD EPYC).", "r²SCAN+rVV10 single point of a slab in our DFT code (121 atoms): 1,716 s on 60 vCPUs (Intel Xeon).", "r²SCAN+rVV10 relaxation of a slab in our DFT code, 3 runs (40 to 121 atoms): 205 to 13,316 s each on 16 vCPUs (AMD EPYC, Intel Xeon).", "r²SCAN+rVV10 single point of a slab in our DFT code, 2 runs (40 atoms): 195 to 253 s each on 16 vCPUs (AMD EPYC).", "r²SCAN+rVV10 single point of a slab in our DFT code (81 atoms): 118 s on 16 vCPUs (AMD EPYC).", "a step, with no result: 19,675 s on 16 vCPUs (Intel Xeon)."]}